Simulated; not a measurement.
{"formula": "C26H36CoN2O14", "space_group": "P-1", "property": "magnetic ordering temperature, exchange couplings and magnons", "method": {"name": "r²SCAN+rVV10 fit to collinear orders' energies, with a classical Monte Carlo", "program": "The DFT code and UppASD 6.0.2", "known_error": "On insulators in our tests, it came within a quarter of the measured ordering temperature for 8 of 17, and was mostly too high."}, "notes": ["These values belong to the calculated collinear order, which may well not be the real one, and another order would have others.", "The couplings are from the energies of collinear orders, with the relaxed crystal held. 14 runs were made, in cells of up to 158 atoms. The k-meshes have 8 to 12 points.", "The model leaves out anisotropy, which can hold a collinear order against a small gain.", "The Curie–Weiss temperature is much rougher than an ordering temperature, and can have the wrong sign where couplings compete.", "A coupling's neighbours are the number of such pairs that an atom of its first site has, on average.", "With the same couplings, quantum spins S would have mean-field and Curie–Weiss temperatures (S + 1)/S times as large as these classical ones.", "The remaining notes are on the crystal's structure and ground state.", "Without a U, the gap in r²SCAN+rVV10 of a compound with moments on an open d shell can be several times too narrow.", "r²SCAN+rVV10 can choose the wrong magnetic order, or give one to a crystal that really has none."], "caution": "Some of these results are doubtful; see the notes after them.", "values": {"curie_temperature_K": null, "mean_field_temperature_K": null, "curie_weiss_temperature_K": -0.15, "model_keeps_the_order": false, "magnon_bandwidth_meV": null, "mean_spins_with_what_they_induce_μB": {"Co": 3.0}, "chief_couplings": [{"pair": "Co–Co", "distance_Å": 7.1, "neighbours": 2, "J_meV": 0.0}, {"pair": "Co–Co", "distance_Å": 7.41, "neighbours": 2, "J_meV": -0.02}, {"pair": "Co–Co", "distance_Å": 8.71, "neighbours": 2, "J_meV": 0.0}]}, "structure": {"cell": {"a": 7.103, "b": 7.408, "c": 13.511, "alpha": 85.43, "beta": 83.51, "gamma": 73.76}, "sites": [["N", "2i", 0.333, 0.7575, 0.7561], ["H", "2i", 0.0106, 0.3335, 0.0756], ["H", "2i", 0.084, 0.6338, 0.0276], ["H", "2i", 0.1101, 0.1537, 0.832], ["H", "2i", 0.1355, 0.5513, 0.4085], ["H", "2i", 0.1308, 0.0429, 0.6413], ["H", "2i", 0.1875, 0.147, 0.1903], ["H", "2i", 0.1864, 0.2971, 0.541], ["H", "2i", 0.1936, 0.8176, 0.1441], ["H", "2i", 0.2537, 0.9478, 0.8313], ["H", "2i", 0.2339, 0.8933, 0.3216], ["H", "2i", 0.3578, 0.8439, 0.057], ["H", "2i", 0.3373, 0.6058, 0.5281], ["H", "2i", 0.3279, 0.1758, 0.9585], ["H", "2i", 0.3866, 0.0169, 0.6098], ["H", "2i", 0.3298, 0.3084, 0.0426], ["H", "2i", 0.3947, 0.5939, 0.8853], ["H", "2i", 0.4427, 0.2951, 0.6208], ["H", "2i", 0.4679, 0.2894, 0.8045], ["Co", "1a", 0, 0, 0], ["C", "2i", 0.1199, 0.5222, 0.212], ["C", "2i", 0.155, 0.3685, 0.2909], ["C", "2i", 0.1574, 0.4068, 0.3899], ["C", "2i", 0.1854, 0.1817, 0.2668], ["C", "2i", 0.1876, 0.2637, 0.4644], ["C", "2i", 0.2146, 0.0379, 0.3397], ["C", "2i", 0.2156, 0.0786, 0.4389], ["C", "2i", 0.2668, 0.9519, 0.6055], ["C", "2i", 0.3177, 0.7605, 0.6581], ["C", "2i", 0.3527, 0.5969, 0.6071], ["C", "2i", 0.3859, 0.5906, 0.806], ["C", "2i", 0.4092, 0.4248, 0.6594], ["C", "2i", 0.4261, 0.4205, 0.7608], ["O", "2i", 0.0525, 0.724, 0.9694], ["O", "2i", 0.076, 0.6911, 0.2361], ["O", "2i", 0.1365, 0.4762, 0.1217], ["O", "2i", 0.1926, 0.0569, 0.8749], ["O", "2i", 0.2276, 0.9054, 0.0912], ["O", "2i", 0.2468, 0.9273, 0.5044], ["O", "2i", 0.4089, 0.2413, 0.9865]], "relaxed_in": "r²SCAN+rVV10", "starting_structure": "a measured one from the Crystallography Open Database"}, "ground_state": {"method": "r²SCAN+rVV10", "program": "dft", "energy_above_hull_meV_per_atom": 146, "magnetic_order": "ferromagnetic", "kind_of_order_is_decided_in_this_method": false}, "notes_on_the_results": {"notes": ["They are fitted to E = −Σ J e·e over pairs of unit vectors, so a positive J favours parallel spins. There are 4 couplings, out to 13.5 Å, which take in those of longer bonds. Of the couplings, 1 is too small to tell from none, and taken as none. The fit misses the energies by 0.00 meV per spin, where those energies span 0.04 meV per spin.", "All of one atom's couplings add up to: Co −0.04 meV.", "Cooled in UppASD, the model ends in a spiral or canted state, 0.04 meV per spin below this order. In that state the Co–Co pairs at 7.10 Å that are parallel in this order have a mean cosine of −1.00, and the Co–Co pairs at 7.41 Å that are parallel in this order have a mean cosine of −1.00.", "In a classical Monte Carlo (UppASD) the cooled state orders at 0.03 K, against 0.14 K in mean field. Since that state isn't the collinear order that was calculated, neither of its temperatures is given as a value. In one direction its order has next to no stiffness, since its layers or chains are hardly coupled or since couplings cancel, and a lone layer or chain of such spins never quite orders. So the Monte Carlo's figure is only an estimate: the temperature at which the order spreads across the finite sample that was simulated, or across one of its layers. Whether and where the real crystal orders would depend on its anisotropy and on quantum fluctuations, which are left out.", "The remaining notes are on the crystal's structure and ground state.", "Its volume ends 7% smaller than in the measured structure from which it began. The calculation leaves out thermal and zero-point expansion.", "The magnetic order is undecided, since the lowest states are too close to rank with confidence. The spins lie 7.1 Å or more apart and hardly couple, so they would be paramagnetic at all but the lowest temperatures."]}, "run_times": {"this_property": ["r²SCAN+rVV10 single point, 14 runs (158 atoms, spin-polarised): from 23 s (8 k-points) to 73 s (12 k-points) on 16 vCPUs, summing to 11 min.", "UppASD, classical Heisenberg Monte Carlo temperature scan with the model's ground state (1 spin and 3 couplings per cell, supercells of some thousands of spins): 37 s on 16 vCPUs (AMD EPYC).", "Together these used 3.1 vCPU-hours."]}}